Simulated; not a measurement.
{"formula": "CeU3O8", "space_group": "Cmmm", "property": "electric field gradients and quadrupole couplings", "method": {"name": "r²SCAN+U (U = 1 eV on Ce and 1 eV on uranium)", "program": "our DFT code", "known_error": "In our tests on 74 crystals, none a known magnet or with a U, 83 quadrupole couplings lay typically 10% from the measured ones, but small ones can be far off, and in four salts with nearly degenerate d orbitals Fe's Mössbauer splittings were mostly 1.6 to 3 times too large."}, "notes": ["The gradients are for atoms at rest. Vzz is the tensor's principal value of largest size. A coupling is the size of eQVzz/h, for the isotope's tabulated quadrupole moment Q (Stone, IAEA, INDC(NDS)-0833, 2021). A site's number counts its element's sites in the structure's order.", "Spin–orbit coupling is left out, which can move the gradients at and beside Ce and U. In our tests it moved some heavy elements' by next to nothing, and Bi's in Bi₂Se₃ by over half.", "The remaining notes are on the crystal's structure and ground state.", "The ground state's moments on uranium are the spins alone, without the orbital moments that spin–orbit coupling brings. The real moments on uranium, and their order, may be quite different, or they may vanish.", "r²SCAN+U can choose the wrong magnetic order, or give one to a crystal that really has none."], "caution": "Some of these results are doubtful; see the notes after them.", "values": {"sites": {"Ce": {"Vzz_1e21_V_per_m2": null}, "U1": {"Vzz_1e21_V_per_m2": null}, "U2": {"Vzz_1e21_V_per_m2": null}, "O1": {"Vzz_1e21_V_per_m2": -0.45, "asymmetry": 0.53, "Vzz_axis": "towards a neighbouring Ce", "isotope": "17O", "quadrupole_coupling_size_MHz": 0.276, "highest_NQR_line_MHz": 0.079}, "O2": {"Vzz_1e21_V_per_m2": -0.71, "asymmetry": 0.83, "Vzz_axis": "at 86° to its shortest bond (to U)", "isotope": "17O", "quadrupole_coupling_size_MHz": 0.441, "highest_NQR_line_MHz": 0.12}, "O3": {"Vzz_1e21_V_per_m2": 0.53, "asymmetry": 0.3, "isotope": "17O", "quadrupole_coupling_size_MHz": 0.33, "highest_NQR_line_MHz": 0.097}}}, "structure": {"cell": {"a": 7.729, "b": 10.938, "c": 3.886}, "sites": [["Ce", "2a", 0, 0, 0], ["U", "2b", 0.5, 0, 0], ["U", "4f", 0.25, 0.25, 0.5], ["O", "4j", 0, 0.1354, 0.5], ["O", "4j", 0, 0.3825, 0.5], ["O", "8p", 0.2355, 0.3744, 0]], "relaxed_in": "r²SCAN+U (U = 1 eV on Ce and 1 eV on uranium)", "starting_structure": "a calculated one, made by putting other elements into a structure from the Materials Project or the Crystallography Open Database and relaxing it with the learned potential PET-OMat"}, "ground_state": {"method": "r²SCAN+U", "program": "our DFT code", "energy_above_hull_meV_per_atom": 0, "magnetic_order": "ferromagnetic", "kind_of_order_is_decided_in_this_method": false}, "repeats": [{"of": "a calculation of field gradients", "report": ["Where the record gives no value, any figure that this repeat has for it isn't a value either.", "Electric field gradients at O, by VASP in r²SCAN+U, for the crystal at rest. Vzz is the tensor's principal value of largest size, in 10²¹ V/m², and η its asymmetry. C_Q is the size of eQVzz/h, for ¹⁷O, which has spin 5/2 and Q = −25.6 mb. Every atom is held where it was in our DFT code's calculation of the field gradients.", "O1: Vzz = −0.43 towards a neighbouring Ce and η = 0.81, so ¹⁷O has C_Q = 0.264 MHz and its highest NQR line at 0.072 MHz.", "O2: Vzz = −0.69 at 86° to its shortest bond (to U) and η = 0.69, so ¹⁷O has C_Q = 0.429 MHz and its highest NQR line at 0.119 MHz.", "O3: Vzz = −0.55 to +0.51 and η = 0.33 to 0.67, so ¹⁷O has C_Q = 0.314 to 0.338 MHz and its highest NQR line at 0.093 MHz.", "Of these sites O2 counts, since its gradient is the largest.", "Vzz at other sites: Ce −5.01 (with η = 0.89, so of unsure sign), U1 +17.0 (with η = 0.86, so of unsure sign), U2 −18.4 to +17.2 (with η = 0.86, so of unsure sign). Vzz at Ce and U is unsure, since the f shell may be partly filled, and this calculation can't be relied on for which of its orbitals are filled.", "Spin–orbit coupling is left out, which can move the gradients at and beside Ce and U.", "VASP can't search for the lowest filling of the f orbitals, so it was started from the one that our DFT code found, and kept that.", "In our tests in r²SCAN, gradients of under 10²¹ V/m² differed between the two codes by 0.09 × 10²¹ or more at one site in ten.", "The number of sites follows from the structure, which the repeat holds, so it isn't checked."], "run_times": {"this_calculation": ["Our DFT code, r²SCAN+U single point, 4 runs (12 atoms, spin-polarised): from 63 s (36 k-points, light settings) to 15 min (54 k-points) on 4 vCPUs (Intel Xeon), summing to 20 min.", "Our DFT code, r²SCAN+U single point, 2 runs (12 atoms, spin-polarised): 3.0 min (588 k-points) and 3.2 min (240 k-points) on 16 vCPUs.", "Our DFT code, r²SCAN+U search for the lowest filling of the orbitals, 2 runs (12 atoms, 16 k-points, spin-polarised, light settings): 72 s to 12 min each on 4 vCPUs (Intel Xeon)."]}}], "notes_on_the_results": {"notes": ["In 10²¹ V/m², Vzz comes out as −5.13 (asymmetry 0.82) at Ce, +13.4 (asymmetry 0.34) at U1 and +12.9 (asymmetry 0.54) at U2. That isn't given as a value, since the f shell may be partly filled, and this calculation can't be relied on for which of its orbitals are filled.", "By Löwdin's projections, O1's p orbital along the axis of Vzz holds 1.63 electrons, and the two across it 1.62 each on average; O2's p orbital along the axis of Vzz holds 1.62 electrons, and the two across it 1.60 each on average; O3's p orbital along the axis of Vzz holds 1.59 electrons, and the two across it 1.62 each on average. These counts move charge from anions to cations, so they compare only between sites with like neighbours, and to about 0.03 electron. In our tests an imbalance of under 0.2 electron followed the gradient poorly.", "The gradients are those of the magnetic state, whose order, uneven filling of the orbitals or slight distortion can give a site a gradient or an asymmetry that the structure's symmetry forbids. Where it makes a site's atoms differ, the largest is given. Vzz runs from −0.49 to +0.53 at O3 and from +9.3 to +12.9 at U2. An NQR line leaves out the hyperfine field of that order, which would split it.", "Where the asymmetry is near 1, Vzz's sign and axis say little.", "The remaining notes are on the crystal's structure and ground state.", "The magnetic order is undecided, since the lowest states are too close to rank with confidence.", "The gap depends on the order: in r²SCAN+U and on the same k-points, another state, with opposed spins and no net moment, has a gap of 0.32 eV.", "An order of the f orbitals strains the crystal by up to 0.5% and shifts atoms by up to 0.09 Å, which is averaged out in the structure that is given.", "The electrons with a U may settle in several states, and this is the lowest that a search found in this cell.", "The crystal comes out as a metal with its U, which suits insulators: a U favours moments, and an order of charges or orbitals that would open a gap can be missed.", "Spin–orbit coupling takes the ground state's density of states at the Fermi level from 0.09 to 0.07 per eV per atom."]}, "run_times": {"this_property": ["Our DFT code, r²SCAN+U single point with electric field gradients, 2 runs (12 atoms, spin-polarised): 4.7 min (588 k-points) and 9.4 min (1,120 k-points) on 16 vCPUs (Intel Xeon).", "Our DFT code, r²SCAN+U single point (12 atoms, 640 k-points, spin-polarised): 4.1 min on 16 vCPUs (Intel Xeon).", "Together these used 4.9 vCPU-hours."]}}